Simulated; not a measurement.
{"material": "amorphous Mg₂Y₂O₅ on monolayer WSe₂", "family": "amorphous insulators on monolayer channels", "design": {"channel": "WSe2", "host": "Mg", "guest": "Y", "share": 0.5, "nitrogen": 0}, "what": "one periodic stack of amorphous Mg₂Y₂O₅ and monolayer WSe₂, with two interfaces", "formula": "Mg30W12Y30H8O79Se24", "method": "A stack is periodic, with one perfect trigonal prismatic sheet of 12 formula units between the two faces of a film of the insulator. The film was melted and quenched alone by the learned potential PET-MAD, with every mass set to 25 u, and four hydrogens on each face, which extra anions balance (two H₂O in an oxide). Restraints kept it within 21 Å, the anions apart, and each hydrogen on an anion near its face. That potential, with D3's dispersion, laid the sheet on the film and set the stack's height. Then r²SCAN+rVV10 relaxed its atoms for up to about eight steps at Γ, and r²SCAN at one other k-point lined up the sheet and the film's middle by the potentials at their atoms. The insulator's edges are medians over 6 cells of the glass alone, which PET-MAD quenched and r²SCAN relaxed. They are from PBE0 with 1/ε∞ of exact exchange, in one snapshot of PET-MAD's zero-point and 300 K vibrations. The sheet is cut from the 2H crystal, as r²SCAN+rVV10 relaxes that. Its edges are the free sheet's in HSE06, each moved as spin–orbit coupling moves r²SCAN's. The code is our DFT code, but for the crystal, the spin–orbit shifts and the glass's ε∞, which are VASP's.", "check_against_measurements": {"summary": "This method failed its check, against 20 barriers for holes by photoemission on MoS₂ and WS₂ of one or more layers. A change of insulator was 1.31 eV off (root mean square), where 0.5 was allowed and predicting no change gives 1.28. The values were 1.0 eV off, and the worst, one each of TiO₂ and ZnO, 2.5 eV. Three changes of channel on silica were 0.95 eV off, against 0.57. Six conduction edges by internal photoemission were from 0.4 eV too low to 1.4 eV too high. These figures are from before hydrogen was tethered to the anions in the melt. The channel's gap, which the barrier for electrons subtracts, is unchecked, as are the density, the permittivity and the bonds.", "properties": {}}, "caveats": ["The barriers rest on the dipoles of the film's faces, which the potential and the assumed amount of hydrogen set, and the standard errors leave that out. The potential feels no long-range field, and nothing keeps a film unpolarised. So a stack's barriers are for the film's middle, between faces whose own can differ by 2 eV. An insulator that is grown on a sheet may meet it quite differently, and its screening of the sheet's gap isn't included.", "A stack has a gap if r²SCAN gives it over 0.3 eV at its one k-point. The others are averaged in, and the mean is unsound if they are the majority.", "By our own rule, a cell is partly crystallised if its cations' strongest Bragg peak is over half a perfect crystal's. Glassy ones have 0.15 to 0.4 of it, and some lie between.", "The hybrid's gaps of these glasses can miss those of real films by about 2 eV either way. Silica's is 9.9 eV against a measured 8.9 (Afanas'ev and Stesmans, 2000).", "The quick quench leaves defects in some films, such as molecules of water, or silicon with under four anions."], "this_stack": {"electron_barrier_ev": 2.272, "hole_barrier_ev": 1.632, "r2scan_gap_at_one_k_point_ev": 1.935}, "mean_of_all_stacks": {"electron_barrier_ev": 2.53, "hole_barrier_ev": 1.376, "percent_with_a_gap": 100.0}, "partly_crystallised": false, "strongest_bragg_peak_of_the_cations": 0.194, "closest_pair_across_without_hydrogen": {"atoms": "Se–Mg", "angstrom": 2.81}, "hydrogens_on_no_anion": 0, "oxygens_with_two_or_more_hydrogens": 0, "quench_ps": 15.0, "structure_from_learned_potential": {"lattice_angstrom": [[11.424, 0.0, 0.0], [-5.712, 9.894, 0.0], [0.0, 0.0, 25.341]], "sites_fractional": [["W", 0.185, 0.6877, 0.0537], ["Se", 0.8502, 0.3537, 0.9863], ["Se", 0.8524, 0.3551, 0.1179], ["W", 0.3509, 0.0234, 0.0548], ["Se", 0.0195, 0.6883, 0.9871], ["Se", 0.016, 0.6865, 0.1175], ["W", 0.1852, 0.1886, 0.0525], ["Se", 0.8503, 0.8533, 0.9866], ["Se", 0.8513, 0.8556, 0.1182], ["W", 0.3504, 0.5212, 0.0538], ["Se", 0.0193, 0.1893, 0.9864], ["Se", 0.0177, 0.1878, 0.1173], ["W", 0.5176, 0.8542, 0.0544], ["Se", 0.1859, 0.5225, 0.9878], ["Se", 0.1821, 0.5197, 0.1193], ["W", 0.5179, 0.3562, 0.0539], ["Se", 0.1856, 0.0218, 0.9877], ["Se", 0.1821, 0.0215, 0.1192], ["W", 0.6843, 0.6887, 0.053], ["Se", 0.353, 0.3566, 0.9879], ["Se", 0.3493, 0.354, 0.1187], ["W", 0.8517, 0.0209, 0.0518], ["Se", 0.516, 0.688, 0.9885], ["Se", 0.5181, 0.6872, 0.1197], ["W", 0.6859, 0.189, 0.053], ["Se", 0.3528, 0.8588, 0.9904], ["Se", 0.3505, 0.855, 0.1201], ["W", 0.8505, 0.5199, 0.052], ["Se", 0.5177, 0.1894, 0.989], ["Se", 0.52, 0.1902, 0.1194], ["W", 0.0171, 0.8552, 0.0528], ["Se", 0.683, 0.5211, 0.9874], ["Se", 0.6865, 0.523, 0.1184], ["W", 0.0175, 0.355, 0.0521], ["Se", 0.6823, 0.02, 0.9876], ["Se", 0.6871, 0.0221, 0.1178], ["Mg", 0.1596, 0.8104, 0.4645], ["O", 0.9634, 0.2553, 0.2434], ["O", 0.6172, 0.5266, 0.4604], ["O", 0.6313, 0.635, 0.3594], ["O", 0.7944, 0.4263, 0.2282], ["Mg", 0.0788, 0.4114, 0.7729], ["Mg", 0.9847, 0.1191, 0.7682], ["Y", 0.2722, 0.6265, 0.509], ["Y", 0.7116, 0.8815, 0.6988], ["Mg", 0.5298, 0.2542, 0.7654], ["Y", 0.7005, 0.89, 0.4934], ["O", 0.1018, 0.4568, 0.3444], ["O", 0.6264, 0.9401, 0.5668], ["Y", 0.0239, 0.2975, 0.6583], ["O", 0.2963, 0.7931, 0.2751], ["O", 0.0192, 0.8366, 0.2194], ["O", 0.739, 0.512, 0.6859], ["Mg", 0.8035, 0.1073, 0.5839], ["O", 0.2215, 0.4842, 0.6818], ["Y", 0.5169, 0.051, 0.5415], ["Y", 0.3018, 0.6268, 0.3086], ["O", 0.9936, 0.6297, 0.2877], ["Y", 0.4813, 0.9367, 0.8514], ["O", 0.582, 0.6564, 0.6412], ["O", 0.8615, 0.2816, 0.4468], ["Y", 0.2071, 0.332, 0.3562], ["O", 0.2574, 0.8395, 0.6847], ["O", 0.7984, 0.9162, 0.4135], ["Y", 0.5413, 0.5329, 0.2761], ["O", 0.568, 0.9801, 0.3515], ["O", 0.3394, 0.6448, 0.5895], ["O", 0.7152, 0.4826, 0.5634], ["O", 0.0932, 0.85, 0.8048], ["O", 0.1717, 0.294, 0.7668], ["O", 0.4595, 0.2098, 0.5214], ["O", 0.5786, 0.1766, 0.7019], ["Mg", 0.9953, 0.9601, 0.5258], ["O", 0.5276, 0.6782, 0.7504], ["O", 0.2878, 0.843, 0.5252], ["O", 0.3835, 0.0742, 0.2886], ["Mg", 0.8864, 0.6286, 0.221], ["O", 0.501, 0.2197, 0.4054], ["O", 0.2806, 0.9624, 0.4147], ["Y", 0.7891, 0.6769, 0.6146], ["Y", 0.4175, 0.8567, 0.4175], ["O", 0.5211, 0.871, 0.6749], ["Mg", 0.9745, 0.2508, 0.4983], ["O", 0.8644, 0.8233, 0.6787], ["O", 0.3698, 0.4029, 0.4126], ["Y", 0.1456, 0.8543, 0.2815], ["Mg", 0.0896, 0.2721, 0.8737], ["O", 0.078, 0.0309, 0.7299], ["O", 0.803, 0.9258, 0.777], ["Mg", 0.612, 0.5677, 0.7199], ["Y", 0.3642, 0.4601, 0.8087], ["Mg", 0.658, 0.7301, 0.8099], ["Mg", 0.9435, 0.5594, 0.6834], ["O", 0.586, 0.0165, 0.463], ["O", 0.2501, 0.5718, 0.7915], ["Y", 0.6768, 0.1788, 0.4007], ["O", 0.1869, 0.1343, 0.4918], ["O", 0.3718, 0.053, 0.8736], ["O", 0.3243, 0.448, 0.2928], ["O", 0.3422, 0.8449, 0.7854], ["Mg", 0.3437, 0.1085, 0.3578], ["Y", 0.6176, 0.3155, 0.6353], ["O", 0.5427, 0.5794, 0.8609], ["Mg", 0.501, 0.603, 0.4223], ["Mg", 0.8864, 0.862, 0.2588], ["Mg", 0.9316, 0.842, 0.7585], ["O", 0.9818, 0.6475, 0.6155], ["O", 0.1463, 0.4092, 0.4711], ["Y", 0.0162, 0.4883, 0.4238], ["Mg", 0.2342, 0.92, 0.7497], ["Mg", 0.0092, 0.0093, 0.6535], ["O", 0.8645, 0.5498, 0.4075], ["O", 0.2684, 0.2893, 0.8659], ["O", 0.6193, 0.8376, 0.8657], ["O", 0.3684, 0.3968, 0.5441], ["Y", 0.2858, 0.1695, 0.5776], ["Y", 0.1485, 0.6803, 0.823], ["O", 0.4879, 0.3563, 0.2221], ["O", 0.1823, 0.1336, 0.3611], ["O", 0.6931, 0.0931, 0.8455], ["Y", 0.8326, 0.6311, 0.4838], ["O", 0.4712, 0.3939, 0.7534], ["O", 0.6178, 0.4146, 0.3223], ["Y", 0.891, 0.4352, 0.5705], ["O", 0.0066, 0.8408, 0.4669], ["O", 0.162, 0.2149, 0.6385], ["Mg", 0.5191, 0.7826, 0.6073], ["Y", 0.6041, 0.2717, 0.2626], ["O", 0.7203, 0.3362, 0.7875], ["Y", 0.1998, 0.0818, 0.8371], ["Mg", 0.5432, 0.4095, 0.5215], ["Mg", 0.8239, 0.2753, 0.8286], ["Y", 0.3475, 0.6971, 0.7204], ["O", 0.9705, 0.8438, 0.3316], ["Mg", 0.5524, 0.4101, 0.3958], ["O", 0.5177, 0.7256, 0.2675], ["O", 0.4385, 0.704, 0.3715], ["Mg", 0.8085, 0.5247, 0.7715], ["O", 0.8031, 0.9598, 0.2831], ["O", 0.4318, 0.323, 0.6416], ["Y", 0.6615, 0.8415, 0.3439], ["Y", 0.8191, 0.6209, 0.3369], ["O", 0.0131, 0.3813, 0.8492], ["O", 0.8651, 0.0681, 0.6531], ["O", 0.9951, 0.087, 0.8475], ["Mg", 0.4633, 0.9586, 0.2859], ["O", 0.4775, 0.7216, 0.4755], ["Y", 0.0095, 0.9645, 0.4008], ["O", 0.894, 0.0623, 0.5208], ["Mg", 0.2643, 0.3337, 0.4795], ["O", 0.3061, 0.7433, 0.8859], ["Mg", 0.7691, 0.2639, 0.7221], ["O", 0.3361, 0.1135, 0.7679], ["O", 0.7548, 0.6669, 0.2553], ["O", 0.2105, 0.6859, 0.4321], ["Mg", 0.348, 0.1287, 0.4591], ["O", 0.3854, 0.047, 0.6104], ["O", 0.9972, 0.5633, 0.7577], ["O", 0.093, 0.9609, 0.5918], ["O", 0.8724, 0.3746, 0.6598], ["O", 0.6984, 0.2167, 0.579], ["O", 0.7691, 0.252, 0.3179], ["O", 0.998, 0.5751, 0.5049], ["Y", 0.9441, 0.4184, 0.2805], ["O", 0.7682, 0.6648, 0.7776], ["O", 0.8021, 0.7793, 0.5378], ["Y", 0.1854, 0.8323, 0.6032], ["O", 0.6156, 0.0721, 0.2373], ["O", 0.9812, 0.3066, 0.5738], ["Mg", 0.7882, 0.1148, 0.2737], ["O", 0.9153, 0.2431, 0.7481], ["Y", 0.2765, 0.2294, 0.7129], ["Mg", 0.4519, 0.9963, 0.6735], ["Mg", 0.7952, 0.9992, 0.8481], ["Y", 0.3667, 0.4802, 0.6216], ["H", 0.0055, 0.2369, 0.2143], ["H", 0.3919, 0.2958, 0.221], ["H", 0.6097, 0.0471, 0.2006], ["H", 0.5522, 0.7728, 0.2347], ["H", 0.5708, 0.5353, 0.8859], ["H", 0.407, 0.1061, 0.9054], ["H", 0.3034, 0.6796, 0.9114], ["H", 0.5823, 0.7592, 0.8885]]}, "structure_after_r2scan": {"lattice_angstrom": [[11.424, 0.0, 0.0], [-5.712, 9.894, 0.0], [0.0, 0.0, 25.341]], "sites_fractional": [["W", 0.2606, 0.7484, 0.0522], ["Se", 0.9267, 0.415, 0.9867], ["Se", 0.9277, 0.4149, 0.1194], ["W", 0.427, 0.0828, 0.053], ["Se", 0.0939, 0.7486, 0.9867], ["Se", 0.0961, 0.7492, 0.1188], ["W", 0.2613, 0.2499, 0.0528], ["Se", 0.9269, 0.9145, 0.9867], ["Se", 0.9282, 0.9165, 0.1196], ["W", 0.4279, 0.5812, 0.0532], ["Se", 0.0935, 0.2485, 0.987], ["Se", 0.094, 0.2483, 0.1185], ["W", 0.5948, 0.9159, 0.0532], ["Se", 0.2606, 0.5794, 0.9879], ["Se", 0.2601, 0.5818, 0.1188], ["W", 0.592, 0.4141, 0.0536], ["Se", 0.2588, 0.0821, 0.9875], ["Se", 0.2599, 0.0821, 0.1192], ["W", 0.7619, 0.7506, 0.0536], ["Se", 0.4274, 0.415, 0.9865], ["Se", 0.4263, 0.416, 0.1191], ["W", 0.9271, 0.081, 0.0527], ["Se", 0.5945, 0.7485, 0.9881], ["Se", 0.594, 0.749, 0.1196], ["W", 0.7609, 0.2492, 0.0533], ["Se", 0.4292, 0.9173, 0.9874], ["Se", 0.4261, 0.9147, 0.1182], ["W", 0.9289, 0.5817, 0.053], ["Se", 0.5939, 0.2493, 0.9871], ["Se", 0.5933, 0.2478, 0.1193], ["W", 0.0927, 0.9144, 0.0533], ["Se", 0.7604, 0.582, 0.9879], ["Se", 0.7609, 0.5822, 0.1182], ["W", 0.0923, 0.4145, 0.0529], ["Se", 0.7608, 0.082, 0.9869], ["Se", 0.7619, 0.0824, 0.119], ["Mg", 0.1397, 0.7934, 0.4648], ["O", 0.9366, 0.2357, 0.2385], ["O", 0.6016, 0.5123, 0.4612], ["O", 0.607, 0.6129, 0.3595], ["O", 0.769, 0.4006, 0.2259], ["Mg", 0.0701, 0.4044, 0.7703], ["Mg", 0.9656, 0.1075, 0.7696], ["Y", 0.2498, 0.6076, 0.5097], ["Y", 0.6959, 0.8706, 0.6986], ["Mg", 0.5146, 0.2448, 0.7641], ["Y", 0.6798, 0.8701, 0.4931], ["O", 0.0767, 0.4378, 0.3438], ["O", 0.6069, 0.9226, 0.5661], ["Y", 0.0025, 0.2802, 0.6564], ["O", 0.2707, 0.7692, 0.2749], ["O", 0.9893, 0.8069, 0.2164], ["O", 0.723, 0.4997, 0.6869], ["Mg", 0.7839, 0.0898, 0.5821], ["O", 0.2047, 0.4589, 0.6876], ["Y", 0.4991, 0.0357, 0.5405], ["Y", 0.2783, 0.6037, 0.3089], ["O", 0.9651, 0.6056, 0.2873], ["Y", 0.466, 0.9363, 0.8504], ["O", 0.5645, 0.6418, 0.6417], ["O", 0.8409, 0.263, 0.4447], ["Y", 0.1848, 0.3178, 0.3645], ["O", 0.2406, 0.8253, 0.6847], ["O", 0.7733, 0.8934, 0.4118], ["Y", 0.5152, 0.5072, 0.2786], ["O", 0.5421, 0.9573, 0.3508], ["O", 0.3161, 0.6266, 0.5916], ["O", 0.6968, 0.4674, 0.5646], ["O", 0.0814, 0.8433, 0.8048], ["O", 0.1575, 0.2783, 0.7778], ["O", 0.4418, 0.1955, 0.5212], ["O", 0.5649, 0.1638, 0.7021], ["Mg", 0.9789, 0.9458, 0.5261], ["O", 0.5138, 0.6688, 0.7512], ["O", 0.2701, 0.8243, 0.5249], ["O", 0.353, 0.049, 0.2886], ["Mg", 0.8545, 0.6014, 0.2221], ["O", 0.4803, 0.1988, 0.4044], ["O", 0.2607, 0.944, 0.4153], ["Y", 0.7722, 0.6636, 0.615], ["Y", 0.3957, 0.8369, 0.4179], ["O", 0.5042, 0.8571, 0.6748], ["Mg", 0.954, 0.2322, 0.496], ["O", 0.8479, 0.8111, 0.6793], ["O", 0.3547, 0.382, 0.4165], ["Y", 0.1204, 0.83, 0.2791], ["Mg", 0.0839, 0.2715, 0.8658], ["O", 0.0601, 0.025, 0.731], ["O", 0.7866, 0.9186, 0.7777], ["Mg", 0.597, 0.5584, 0.7204], ["Y", 0.3569, 0.4563, 0.8109], ["Mg", 0.6463, 0.7266, 0.8098], ["Mg", 0.9269, 0.5466, 0.6823], ["O", 0.5672, 0.9977, 0.4623], ["O", 0.2396, 0.5647, 0.7939], ["Y", 0.6542, 0.157, 0.3995], ["O", 0.168, 0.1165, 0.4945], ["O", 0.3668, 0.0607, 0.8709], ["O", 0.301, 0.4239, 0.2985], ["O", 0.331, 0.8373, 0.784], ["Mg", 0.3179, 0.0881, 0.3579], ["Y", 0.6016, 0.3016, 0.635], ["O", 0.5347, 0.5802, 0.8636], ["Mg", 0.4811, 0.5834, 0.4235], ["Mg", 0.8607, 0.8388, 0.2579], ["Mg", 0.9186, 0.8335, 0.7588], ["O", 0.9642, 0.6339, 0.6145], ["O", 0.1265, 0.3859, 0.4658], ["Y", 0.9946, 0.4718, 0.423], ["Mg", 0.2218, 0.9113, 0.7493], ["Mg", 0.9932, 0.9965, 0.6538], ["O", 0.8439, 0.5335, 0.408], ["O", 0.2638, 0.2865, 0.8703], ["O", 0.6001, 0.8332, 0.8656], ["O", 0.3505, 0.3827, 0.5458], ["Y", 0.2692, 0.1529, 0.5793], ["Y", 0.1326, 0.6722, 0.822], ["O", 0.4561, 0.3258, 0.2246], ["O", 0.159, 0.1189, 0.3651], ["O", 0.6802, 0.0911, 0.8467], ["Y", 0.8146, 0.6152, 0.4849], ["O", 0.4563, 0.3859, 0.7548], ["O", 0.6018, 0.3952, 0.3227], ["Y", 0.8721, 0.4189, 0.5698], ["O", 0.986, 0.824, 0.4664], ["O", 0.1441, 0.2007, 0.6389], ["Mg", 0.4987, 0.7664, 0.6074], ["Y", 0.5814, 0.2494, 0.2631], ["O", 0.706, 0.3286, 0.7869], ["Y", 0.1871, 0.0821, 0.835], ["Mg", 0.5249, 0.3958, 0.5221], ["Mg", 0.81, 0.2747, 0.8309], ["Y", 0.3337, 0.6862, 0.7214], ["O", 0.9512, 0.8272, 0.3297], ["Mg", 0.5353, 0.3909, 0.3972], ["O", 0.4908, 0.698, 0.2669], ["O", 0.4147, 0.682, 0.3719], ["Mg", 0.7939, 0.5168, 0.7698], ["O", 0.7752, 0.9362, 0.2805], ["O", 0.4144, 0.3071, 0.6433], ["Y", 0.6351, 0.819, 0.3427], ["Y", 0.7971, 0.6039, 0.3379], ["O", 0.0004, 0.3797, 0.8478], ["O", 0.8468, 0.0543, 0.6514], ["O", 0.9786, 0.0794, 0.8497], ["Mg", 0.436, 0.9364, 0.2862], ["O", 0.4552, 0.7018, 0.4765], ["Y", 0.9854, 0.9447, 0.4001], ["O", 0.8737, 0.0448, 0.5191], ["Mg", 0.2452, 0.3143, 0.4823], ["O", 0.2857, 0.7524, 0.888], ["Mg", 0.756, 0.2541, 0.7226], ["O", 0.32, 0.1058, 0.7651], ["O", 0.7277, 0.6445, 0.2564], ["O", 0.1893, 0.6663, 0.4325], ["Mg", 0.3277, 0.1131, 0.4591], ["O", 0.3697, 0.031, 0.6097], ["O", 0.9843, 0.5551, 0.7562], ["O", 0.0766, 0.9456, 0.5926], ["O", 0.8545, 0.3616, 0.6585], ["O", 0.6809, 0.2009, 0.578], ["O", 0.7431, 0.2258, 0.3151], ["O", 0.9804, 0.5577, 0.5045], ["Y", 0.9193, 0.3953, 0.2802], ["O", 0.7544, 0.6573, 0.7784], ["O", 0.7843, 0.7638, 0.5383], ["Y", 0.1693, 0.8165, 0.6031], ["O", 0.5855, 0.047, 0.2351], ["O", 0.9651, 0.2928, 0.5714], ["Mg", 0.7627, 0.0914, 0.2678], ["O", 0.9072, 0.2356, 0.745], ["Y", 0.2578, 0.2251, 0.7145], ["Mg", 0.436, 0.9835, 0.6735], ["Mg", 0.779, 0.9942, 0.8492], ["Y", 0.349, 0.4641, 0.623], ["H", 0.9982, 0.2181, 0.2191], ["H", 0.3603, 0.2633, 0.2275], ["H", 0.5641, 0.0166, 0.1991], ["H", 0.5341, 0.749, 0.2356], ["H", 0.5668, 0.5309, 0.8839], ["H", 0.4092, 0.1282, 0.8981], ["H", 0.2974, 0.6842, 0.9056], ["H", 0.5642, 0.7517, 0.8868]]}, "definitions": "The barrier for holes is the channel's valence edge less the insulator's, and that for electrons is the insulator's conduction edge less the channel's. By our own rule, the glass's valence edge passes over one filled level for every 20 anions, which in oxides usually puts it 0.2 to 0.7 eV under the highest, and with nitrogen can put it further. Its conduction edge passes over up to as many empty levels that are spread over fewer than ten atoms.", "run_times": ["r²SCAN and HSE06 on the channel in our DFT code, 2 runs (3 to 12 atoms): 24 to 45 s each on 16 vCPUs (AMD EPYC, Intel Xeon).", "melt, quench and vibrations of the glass with PET-MAD, 6 runs (108 atoms): 1,428 to 1,977 s each on 4 vCPUs (AMD EPYC).", "r²SCAN relaxation of the glass in our DFT code, 6 runs (108 atoms): 84 to 479 s each on 16 vCPUs (AMD EPYC, Intel Xeon).", "levels of the glass in our DFT code, once with HSE06 and twice with dielectric-dependent PBE0, 6 runs (108 atoms): 195 to 563 s each on 16 vCPUs (AMD EPYC, Intel Xeon).", "melt and quench of the film with PET-MAD, 16 runs (147 atoms): 1,345 to 2,905 s each on 4 vCPUs (AMD EPYC, Intel Xeon).", "relaxation of the sheet on the film with PET-MAD and D3, 16 runs (183 atoms): 555 to 850 s each on 4 vCPUs (AMD EPYC).", "r²SCAN+rVV10 relaxation of the stack in our DFT code, 16 runs (183 atoms): 96 to 164 s each on 16 vCPUs (AMD EPYC, Intel Xeon)."]}